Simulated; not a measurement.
{"step": "CH3CH2CH2* → CH3CHCH2* + H*", "face": "Mo(321)", "about": "Part of a network of reactions for the thermal atomic layer deposition of Mo on itself. The slab was cut from the crystal at rev-vdW-DF2's lattice (a = 3.149 Å), and is 8.2 Å thick, with its lowest 45% of atoms held. It has narrow (110) terraces, between close-packed steps. In rev-vdW-DF2's tests of this slab with Cl, CO and an adatom, a finer k-mesh than the energies' moved an energy of adsorption by up to 0.02 eV (0.9%), a wider cell (where the site was the same) by 0.010 eV (0.5%), and more held layers by 0.007 eV (0.4%), where the percentages are of those energies' mean size.", "method": "Plane-wave PAW DFT in our DFT code. rev-vdW-DF2 made the structures and vibrations, from starts that learned potentials proposed, and r²SCAN+rVV10, optB88-vdW and RPBE are single points on those structures. optB88-vdW is close kin to rev-vdW-DF2, so their agreement shows little, and RPBE has no dispersion, so it binds large fragments too weakly. A star marks what is adsorbed. Each fragment is alone in its cell on a clean face, where a film that grows is crowded and rough. Energies are electronic, with no zero-point energy unless they say so. The slab is Mo66, with its lowest 30 atoms held, in a cell of 1.11 nm² by 25 Å, with a dipole correction. Its k-mesh is 2×2 shifted for structures and 3×3 for energies, which are extrapolated from a Gaussian smearing of 0.2 eV. Each energy had a search for lower electronic states. rev-vdW-DF2's also tested for a magnet, and the other methods have spin only where it found one. Wavenumbers are with the slab held still, so by the reduced mass the stretch of a bond to one of its atoms is too low, by up to about half where that atom is much the lighter. Reactants and products are each at their lowest found, and apart, from runs that aren't among those timed here. Atoms count as bonded within 1.22 times the sum of their covalent radii plus 0.1 Å, and hollows of different stacking aren't told apart.", "search": "The learned potential PET-MAD began 18 scans and 40 guesses with the bonds half made, and refined the lowest, which it also tried at 24 other places. Another learned potential climbed from 32 copies of the lowest tops. DFT tried 3 of the lowest paths, and a lower one may exist. Moves between sites and conformers are taken to be faster than the step. One calculator jumped between all these structures, which is the likely cause of any warning on its trajectory's energy.", "known_errors": ["Against 15 barriers of small molecules on Ru, Rh, Ir and NiAl, derived from measurements (three are those of functionals that match molecular beams, one of them RPBE), the mean absolute error was 0.41 eV (46% of the mean size) in rev-vdW-DF2, 0.50 (55%) in r²SCAN+rVV10, 0.35 (39%) in optB88-vdW and 0.16 (18%) in RPBE. On average rev-vdW-DF2 put the 7 from the gas 0.56 eV (77%) too low, the 5 splittings on the surface 0.29 eV (31%) too low and the 3 recombinations 0.28 eV (22%) too high. In rev-vdW-DF2, 29 differences between them of over 0.2 eV (0.87 on average) were 58% off, and 86% had the right sign. So rev-vdW-DF2 missed our pass mark (0.2 eV and 25%, with differences under 50% off and 85% right in sign). RPBE met it. Trends between faces are barely tested. No measured case had a halogen, a precursor or a large ligand, or was on Mo or a silicide.", "A random 162 steps were searched again on PET-MAD alone, about three times as hard and from another seed. In rev-vdW-DF2 its top was over 0.1 eV lower (about 14% of a typical barrier) in 24, and that much higher in 11. Only 10 of the lower ones were converged saddles that lead to the products, and those were at most 0.5 eV lower.", "As a test of the program alone, VASP made r²SCAN+rVV10 single points on the same structures for 1099 steps of smaller fragments without spin. Its barriers differed from our DFT code's by a mean 0.004 eV (0.6% of their mean size), and by at most 0.03."], "outcome": "The top is a saddle that was converged on DFT's forces, with a negative curvature along its mode. DFT relaxations from its two sides gave the structures before and after it. Those could stop at 0.05 eV/Å, so either may be a shelf and no true minimum.", "top_above_the_reactants_eV": {"rev-vdW-DF2": 0.16, "r²SCAN+rVV10": 0.16, "optB88-vdW": 0.19, "RPBE": 0.18, "range": "0.03 eV, 17% of their mean size (0.03 eV without RPBE)"}, "reaction_energy_eV": {"rev-vdW-DF2": -0.41, "r²SCAN+rVV10": -0.48, "optB88-vdW": -0.34, "RPBE": -0.24, "range": "0.24 eV, 65% of their mean size (0.14 eV without RPBE)", "signs": "agree"}, "rates": {"about": "By transition-state theory, at kT/h over the highest in free energy of the top and the two sides, with no tunnelling, diffusion or count of equivalent paths. Where two fragments meet, a constant is per site, and is to be multiplied by both coverages. The adsorbate's atoms vibrate harmonically on a rigid slab, with imaginary modes and those under 50 cm⁻¹ raised to that, which understates the entropy of what is loosely bound.", "°C": [200, 300, 400], "forward": {"rev-vdW-DF2_zero_point_change_to_the_top_eV": -0.12, "rev-vdW-DF2_prefactor_over_the_top_at_300_°C_per_s": "6.5e+12", "log10_rate_constant_per_s": {"rev-vdW-DF2": [12.3, 12.4, 12.6], "r²SCAN+rVV10": [12.3, 12.5, 12.6], "optB88-vdW": [12.0, 12.2, 12.3], "RPBE": [12.1, 12.3, 12.4], "range": [0.3, 0.3, 0.3], "range_without_RPBE": [0.3, 0.3, 0.3]}}, "backward": {"rev-vdW-DF2_zero_point_change_to_the_top_eV": 0.04, "rev-vdW-DF2_prefactor_over_the_top_at_300_°C_per_s": "2.0e+13", "log10_rate_constant_per_s": {"rev-vdW-DF2": [6.8, 8.0, 8.8], "r²SCAN+rVV10": [6.0, 7.4, 8.3], "optB88-vdW": [7.3, 8.4, 9.1], "RPBE": [8.4, 9.3, 9.9], "range": [2.4, 1.9, 1.6], "range_without_RPBE": [1.3, 1.0, 0.8]}}}, "in_rev-vdW-DF2": {"apart": {"CH3CH2CH2*": "C to 2 Mo; C to 1 Mo; H to 1 Mo", "CH3CHCH2*": "C to 2 Mo (×2); H to 1 Mo", "H*": "H to 2 Mo"}, "along_the_path": {"before": {"eV_against_the_top_on_the_structures_mesh": -0.16, "parting_C4–H6_Å": 1.19, "bonded": "C to 2 Mo; C to 1 Mo; H to 1 Mo"}, "top": {"eV_against_the_top_on_the_structures_mesh": 0.0, "parting_C4–H6_Å": 1.55, "bonded": "C to 2 Mo; C to 1 Mo; H to 1 Mo"}, "after": {"eV_against_the_top_on_the_structures_mesh": -0.19, "parting_C4–H6_Å": 2.16, "bonded": "C to 2 Mo; C to 1 Mo; H to 2 Mo"}}, "at_the_top": {"bonds_to_the_slab_Å": {"C1–Mo(s)": [2.29, 2.35], "C4–Mo(s)": [2.34], "H6–Mo(s)": [1.8]}, "own_bonds_Å": {"C1–C4": 1.48, "C4–C7": 1.52}, "bader_charge_e": -0.59, "bader_charges_e": {"C1": -0.4, "C4": -0.1, "C7": 0.03}, "work_function_eV": {"clean": 4.45, "with_it": 3.99}, "d_band_centre_of_the_bonded_atoms_when_clean_eV": -0.15, "largest_move_of_a_slab_atom_Å": 0.17, "wavenumbers_cm-1": "794i 49 82 140 188 226 334 407 447 636 638 858 921 950 999 1098 1120 1168 1304 1351 1361 1426 1429 1706 2820 2921 2963 2982 2999 3009", "structure_Å": "C1 0.00 0.00 1.98; H2 -0.32 -0.95 2.44; H3 1.10 0.16 2.04; C4 -0.77 1.18 2.42; H5 -1.59 0.92 3.11; H6 -1.79 1.84 1.46; C7 -0.01 2.42 2.83; H8 -0.67 3.30 2.91; H9 0.48 2.25 3.81; H10 0.78 2.66 2.09; Mo(s) -1.15 0.77 0.15; Mo(s) 0.79 -1.11 0.06"}}, "run_times": ["a search for a fragment's poses with the learned potential PET-MAD (76 atoms): 271 s on 16 vCPUs (AMD EPYC).", "a search for a step's saddles with the learned potential PET-MAD (76 atoms): 968 s on 16 vCPUs (Intel Xeon).", "rev-vdW-DF2 search for a saddle and its ends in our DFT code, with the learned potential PET-MAD choosing the steps (76 atoms): 900 s on 16 vCPUs (AMD EPYC).", "rev-vdW-DF2 relaxation of a slab in our DFT code (66 atoms): 29 s on 16 vCPUs (AMD EPYC).", "rev-vdW-DF2 single point on a slab in our DFT code, with a search for lower electronic states, 3 runs (66 to 76 atoms): 16 to 300 s each on 16 vCPUs (AMD EPYC).", "r²SCAN+rVV10 single point on a slab in our DFT code, with a search for lower electronic states, 2 runs (66 to 76 atoms): 117 to 235 s each on 16 vCPUs (AMD EPYC).", "optB88-vdW single point on a slab in our DFT code, with a search for lower electronic states, 2 runs (66 to 76 atoms): 36 to 80 s each on 16 vCPUs (AMD EPYC).", "RPBE single point on a slab in our DFT code, with a search for lower electronic states, 2 runs (66 to 76 atoms): 34 to 49 s each on 16 vCPUs (AMD EPYC).", "searches for saddles and their ends with a learned potential, and not DFT (76 atoms): 19 s on one shared H100.", "rev-vdW-DF2 force constants of an adsorbate by finite differences in our DFT code, 2 runs (76 atoms): 543 to 623 s each on 16 vCPUs (AMD EPYC)."]}